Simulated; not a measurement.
{"formula": "ScHf2Ru4Al", "space_group": "R-3m", "property": "Bader charges", "method": {"name": "r²SCAN, with Bader's analysis of the density", "program": "our DFT code", "known_error": "In our tests on over 100 crystals, our DFT code's and VASP's mean charges of an element differed by 0.01 e in the median, and by about 0.3 e at most, in perchlorates, where our DFT code's match a calculation with all the electrons."}, "notes": ["A Bader charge is not an oxidation state: in a salt it's usually smaller, and in an alloy it also counts how the atoms share the space.", "Our own script averages the atoms' charges, and gives any maximum of the density on a bond between two like atoms of a non-metal or metalloid to those atoms.", "Electrons between the atoms, as in an electride, count as an atom's unless the density has a maximum there.", "The values leave out spin–orbit coupling."], "structure": {"cell": {"a": 4.481, "c": 21.808}, "sites": [["Sc", "3a", 0, 0, 0], ["Hf", "6c", 0, 0, 0.2464], ["Ru", "6c", 0, 0, 0.1257], ["Ru", "6c", 0, 0, 0.3774], ["Al", "3b", 0, 0, 0.5]], "relaxed_in": "r²SCAN", "starting_structure": "a calculated one from the Alexandria database"}, "values": {"mean_charges_e": {"Sc": 1.52, "Hf": 1.54, "Ru": -1.56, "Al": 1.63}, "mean_basin_volumes_Å3": {"Sc": 9.6, "Hf": 12.6, "Ru": 21.1, "Al": 7.2}}, "ground_state": {"method": "r²SCAN", "program": "our DFT code", "energy_above_hull_meV_per_atom": 18, "magnetic_order": "none"}, "run_times": {"this_property": ["Our DFT code, r²SCAN single point with Bader charges (8 atoms, 864 k-points): 32 s on 4 vCPUs (AMD EPYC)."]}}